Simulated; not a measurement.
{"material": "A stack of MoSe₂, MoSe₂ and WSe₂, from the bottom, stacked as AbA BcB AbA", "series": ["A stack of MoSe₂, MoSe₂ and WSe₂, from the bottom: the stacking changes"], "method": "Plane-wave PAW DFT in VASP, with static nuclei and a dipole correction, for a free-standing stack. It's relaxed in r²SCAN+rVV10 at 380 eV and 12×12 k-points, and again in each of rev-vdW-DF2, optB86b-vdW and LDA, on that method's own lattice. The layers are strained to one lattice, at which their tensions cancel, so there is no moiré. HSE06-D3(BJ) gives single points on the r²SCAN+rVV10 structures, at 350 eV and 9×9 k-points. Levels are generalised Kohn–Sham ones, on the mesh and the lines of symmetry, or for HSE06 on its mesh and at the main method's edges and valleys. Spin–orbit coupling is left out unless it's named, and starts with spin were tried in r²SCAN+rVV10. Each layer's type of structure is assumed, and it may never have been made in that form. The stacking is chosen, and keeps its threefold symmetry. It needn't be the lowest. The FFT grids are set by hand, so that compared runs share them, and VASP warns wherever one is under its accurate size.", "definitions": "A stacking's letters are its planes' sites from the bottom, with capitals for the anions and a space between layers. Two layers are parallel if the sites run the same way from the first plane of each to its second. The binding energy is against the layers alone on the same lattice, per area of one interface, and a spacing is between the facing planes of atoms. The potential's step is the electrostatic potential in the vacuum above less that below, and so is positive where the dipole points up. An electron's vacuum level is that much higher below than above. The polarisation is the dipole per area, which is ε₀ times the step. The moved electrons are those that cross the middle of a gap as the layers are put together.", "known_errors": ["Against measurements, r²SCAN+rVV10's mean absolute error, as a share of their mean, is 16% for the steps of BN's and four dichalcogenides' parallel stacks of 2 to 6 layers (chiefly Wang et al., arXiv:2108.07659, and Cao et al., arXiv:2407.20303; 14 values, mostly too low; 18% in changes between like cases, with 13 of 16 the right way; mark met); 0.3% for hexagonal layers' lattice constants, against their bulk crystals' (11 values, mostly too high; 2.2% in changes between like cases, with 53 of 53 the right way; mark met); 1.6% for the distances between layers' middles, against their bulk crystals' (13 values, mostly too high; 3.4% in changes between like cases, with 67 of 67 the right way; mark met). The marks are our own, and were set beforehand.", "r²SCAN+rVV10's steps are 10% off measured ones in bilayers and 20% in thicker stacks, for BN and dichalcogenides. It puts MoS₂'s above those of WS₂, MoSe₂ and WSe₂, where the one study of all four puts it lowest.", "The LDA has no long-range dispersion. Its binding energies in an early sample of bilayers differ from r²SCAN+rVV10's by 34% (144 cases, mostly below, and 50% at worst).", "Band edges and gaps weren't checked against measurements. These methods' gaps, HSE06's included, are usually under a free layer's quasiparticle gap."], "layers": [{"layer": "MoSe₂", "structure": "trigonal prismatic (H)", "r²SCAN+rVV10": {"own_lattice_constant_A": 3.302, "strain_percent": 0.01, "size_of_its_own_step_V": 0.0}}, {"layer": "WSe₂", "structure": "trigonal prismatic (H)", "r²SCAN+rVV10": {"own_lattice_constant_A": 3.303, "strain_percent": -0.02, "size_of_its_own_step_V": 0.0}}], "each_layer_against_the_one_below": ["parallel", "parallel"], "lattice_constant_A": {"r²SCAN+rVV10": 3.303, "rev-vdW-DF2": 3.296, "optB86b-vdW": 3.293, "LDA": 3.247}, "binding_energy_meV_per_A2": {"r²SCAN+rVV10": 21.62, "LDA": 12.94}, "spacings_from_the_bottom_A": {"r²SCAN+rVV10": [3.248, 3.258], "rev-vdW-DF2": [3.154, 3.166], "optB86b-vdW": [3.166, 3.179], "LDA": [3.039, 3.056]}, "potential's_step_mV": {"r²SCAN+rVV10": 35.1, "rev-vdW-DF2": 39.8, "optB86b-vdW": 39.1, "LDA": 43.4, "HSE06-D3(BJ)": 26.8}, "methods_agree_on_its_sign": "yes", "polarisation_pC_per_m": {"r²SCAN+rVV10": 0.311, "rev-vdW-DF2": 0.352, "optB86b-vdW": 0.346, "LDA": 0.384, "HSE06-D3(BJ)": 0.237}, "electrons_moved_up_across_each_gap_1e12_per_cm2": {"r²SCAN+rVV10": [1.42, -2.46]}, "gap_eV": {"r²SCAN+rVV10": 1.221, "rev-vdW-DF2": 1.04, "rev-vdW-DF2 with spin–orbit coupling": 0.938, "optB86b-vdW": 1.064, "LDA": 0.968, "HSE06": 1.606}, "valence_and_conduction_edges_against_the_vacuum_above_eV": {"r²SCAN+rVV10": [-5.185, -3.965], "rev-vdW-DF2": [-5.175, -4.135], "rev-vdW-DF2 with spin–orbit coupling": [-5.09, -4.151], "optB86b-vdW": [-5.142, -4.078], "LDA": [-5.122, -4.153], "HSE06": [-5.385, -3.779]}, "their_places": {"r²SCAN+rVV10": ["Γ, with 14%, 56% and 30% on the layers from the bottom", "K, with 100%, 0% and 0% on the layers from the bottom"], "rev-vdW-DF2 with spin–orbit coupling": ["K, with 0%, 0% and 100% on the layers from the bottom", "0.56 of the way from Γ to K, with 41%, 44% and 15% on the layers from the bottom"], "HSE06": ["Γ, with 13%, 55% and 32% on the layers from the bottom", "K, with 100%, 0% and 0% on the layers from the bottom"]}, "r²SCAN+rVV10_structure": {"cell_A": [[2.8601, -1.6513, 0.0], [2.8601, 1.6513, 0.0], [0.0, 0.0, 31.0]], "fractional_positions": {"Se": "0.0000 0.0000 0.2342; 0.0000 0.0000 0.3413; 0.3333 0.3333 0.4461; 0.3333 0.3333 0.5533; 0.0000 0.0000 0.6584; 0.0000 0.0000 0.7660", "Mo": "0.3333 0.3333 0.2877; 0.6667 0.6667 0.4997", "W": "0.3333 0.3333 0.7122"}}, "run_times": ["r²SCAN+rVV10 relaxation in VASP, 8 runs (3 atoms): 31 to 112 s each on 8 vCPUs (AMD EPYC).", "r²SCAN+rVV10 relaxation in VASP, 5 runs (3 to 9 atoms): 89 to 415 s each on 16 vCPUs (AMD EPYC, Intel Xeon).", "r²SCAN+rVV10 single point and bands in VASP (9 atoms): 334 s on 16 vCPUs (AMD EPYC).", "rev-vdW-DF2 relaxation in VASP, 11 runs (3 to 9 atoms): 29 to 456 s each on 8 vCPUs (AMD EPYC).", "rev-vdW-DF2 single point and bands in VASP (9 atoms): 273 s on 16 vCPUs (AMD EPYC).", "rev-vdW-DF2 single point and bands with spin–orbit coupling in VASP (9 atoms): 549 s on 32 vCPUs (AMD EPYC).", "optB86b-vdW relaxation in VASP, 11 runs (3 to 9 atoms): 61 to 294 s each on 8 vCPUs (AMD EPYC, Intel Xeon).", "optB86b-vdW single point and bands in VASP (9 atoms): 169 s on 16 vCPUs (Intel Xeon).", "LDA relaxation in VASP, 11 runs (3 to 9 atoms): 29 to 322 s each on 8 vCPUs (AMD EPYC).", "LDA single point and bands in VASP (9 atoms): 230 s on 16 vCPUs (AMD EPYC).", "r²SCAN+rVV10 single points with spin in VASP (9 atoms): 555 s on 16 vCPUs (AMD EPYC).", "r²SCAN+rVV10 single points of the layers, together and alone, in VASP (9 atoms): 273 s on 16 vCPUs (AMD EPYC).", "HSE06-D3(BJ) single point in VASP (9 atoms): 3,634 s on 32 vCPUs (AMD EPYC)."]}